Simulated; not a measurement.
{"formula": "LaAu2Sn", "space_group": "Fm-3m", "property": "Mössbauer parameters", "of": {"nucleus": "197Au"}, "method": {"name": "r²SCAN", "program": "dft", "known_error": "In our tests on ten salts, and no alloy, its splittings missed the measured ones by 0.4 mm/s on average, and by as much where they were small."}, "notes": ["The parameters are for atoms at rest. They are calculated with harder PAW data than usual. Velocities are for the γ ray of 77.3 keV.", "The line was fitted to shifts from −1.47 to +2.45 mm/s, so one outside that range may be further off.", "The values leave out spin–orbit coupling."], "values": {"sites": {"Au": {"isomer_shift_mm_per_s": null, "quadrupole_splitting_mm_per_s": 0}}}, "structure": {"cell": {"a": 7.225}, "sites": [["La", "4a", 0, 0, 0], ["Au", "8c", 0.25, 0.25, 0.25], ["Sn", "4b", 0.5, 0.5, 0.5]], "relaxed_in": "r²SCAN", "starting_structure": "a calculated one from the Materials Project"}, "ground_state": {"method": "r²SCAN", "program": "dft", "energy_above_hull_meV_per_atom": 42, "magnetic_order": "none"}, "notes_on_the_results": {"notes": ["At Au the isomer shift comes out as +5.33 mm/s.", "By Löwdin's projections, Au's d orbitals hold 9.64 electrons. These counts move charge from anions to cations, so they compare only between sites with like neighbours, and to about 0.03 electron.", "The isomer shift is against a source in Pt, from the density at the nucleus by a straight line that is fitted to the measured shifts of 12 sites. It misses those by nearly a fifth of their range, so the shift isn't given as a value.", "The remaining notes are on the crystal's structure and ground state.", "Another structure of this formula, one from OQMD in space group P6_3/mmc, lies 41 meV per atom below the crystal."]}, "run_times": {"this_property": ["r²SCAN single point with electric field gradients, 2 runs (4 atoms, 800 eV cutoff): 52 s (16×16×16 k-mesh) and 2.1 min (22×22×22 k-mesh) on 4 vCPUs (Intel Xeon).", "r²SCAN single point (4 atoms, 13×13×13 k-mesh): 13 s on 4 vCPUs (Intel Xeon).", "Together these used 13 vCPU-minutes."]}}